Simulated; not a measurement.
{"formula": "Mo3Ga", "space_group": "Pm-3n", "property": "relaxed structure and ground state", "method": {"name": "AM05", "program": "VASP 6.6.1", "in_general": "The crystal is relaxed with density functional theory in VASP, a plane-wave PAW code, using AM05, a GGA functional, with spin. DFT starts from a learned potential's guess (PET-MAD or PET-OMat) where that lies near the starting structure, and from the starting structure too where the guess goes far. A few collinear magnetic orders are tried wherever a moment survives, and the relaxation keeps the starting symmetry unless such an order lowers it. All this is at 0 K, for perfectly ordered crystals, without zero-point energy, spin–orbit coupling, a Hubbard U or long-range dispersion forces. VASP gives the energies, forces and stresses, and our own optimiser moves the atoms and the cell, with the stress corrected for the finite cutoff."}, "structure": {"cell": {"a": 4.906}, "sites": [["Mo", "6c", 0.25, 0, 0.5], ["Ga", "2a", 0, 0, 0]], "relaxed_in": "AM05", "starting_structure": "a measured one from the Crystallography Open Database", "before_relaxation": {"space_group": "Pm-3n", "cell": {"a": 4.945}, "sites": [["Mo", "6c", 0.25, 0, 0.5], ["Ga", "2a", 0, 0, 0]]}}, "values": {"volume_Å3_per_atom": 14.76, "density_g_per_cm3": 10.06, "formation_energy_eV_per_atom": -0.205, "band_gap_eV": 0.0, "magnetic_order": "none"}, "measured": ["Measured at 300 K: a = 4.945 Å (Routledge et al., Chemistry of Materials, 2021; COD 4003990). The relaxed volume is 2.4% smaller."], "notes_on_the_results": {"notes": ["Relaxed Mo₃Ga: space group Pm-3n, 8 atoms in the primitive cell, 14.76 Å³ per atom, 10.06 g/cm³", "Neighbours: Mo has 10 Mo (2 at 2.45 and 8 at 3.00 Å) and 4 Ga at 2.74 Å. Ga has 12 Mo at 2.74 Å [icosahedron].", "Formation energy: −0.205 eV per atom, from bcc Mo (space group Im-3m) and α-Ga (space group Cmce).", "Magnetism: no moments. No lower state came from starting with parallel spins.", "Band gap (AM05): none, so it is a metal. The density of states at the Fermi level, averaged over about 0.1 eV, is 0.45 per eV per atom."]}, "run_times": {"this_calculation": ["VASP, AM05 single point, 4 runs (8 atoms): from 34 s (256 k-points, light settings) to 80 s (256 k-points, spin-polarised, light settings) on 16 vCPUs (AMD EPYC), summing to 3.2 min.", "The learned potential PET-OMat, finite-difference Hessian to precondition DFT's relaxation (8 atoms): 8 s on 4 vCPUs (Intel Xeon).", "VASP, AM05 relaxation (8 atoms, 256 k-points, 3 steps): 1.7 min on 16 vCPUs (AMD EPYC).", "VASP, AM05 single point with band energies (8 atoms, 500 k-points, bands at 72 k-points): 65 s on 16 vCPUs (AMD EPYC).", "Together these used 96 vCPU-minutes."]}}